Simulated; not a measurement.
{"formula": "Li3U3S8", "space_group": "R-3m", "property": "magnetic ground state among collinear orders", "method": {"name": "r²SCAN", "program": "dft", "known_error": "On compounds of Ce, Yb and the actinides in our tests, it told rightly whether a magnet has a net moment or is an antiferromagnet in 29 of 41, and gave moments to 30 of 43 that have no magnetic order. Its competing phases and elements may have used any of our builds. Put on one zero, their energies agreed within 0.13 meV per atom in nine of ten, but about one magnetic run in fifty ended in another state."}, "notes": ["The moments are spins alone, and a site's is that within a sphere whose radius is about 0.4 of its atom's shortest bond.", "A label such as S1 counts that element's sites, in the structure's order.", "The values with spin–orbit coupling rest on a further run, with no atom moved and the spins started along c. All the others leave it out. A small change in an actinide's spin doesn't show that the coupling matters little.", "The polarisation is averaged over about 0.1 eV.", "A partly filled 5f shell has several states in r²SCAN, and a calculation can end in one that is up to 0.1 eV per atom above the lowest, with another gap and another ranking of the magnetic orders.", "The moments on uranium are the spins alone, without the orbital moment, which opposes the spin and is usually as large or larger. The real moments on uranium, and their order, may be quite different, or they may vanish.", "The ground state's two gaps alone don't show whether spin–orbit coupling has inverted the bands.", "r²SCAN can give a metal moments that are too large, or that the real one lacks, and can choose the wrong order."], "caution": "Some of these results are doubtful; see the notes after them.", "structure": {"cell": {"a": 8.045, "c": 18.07}, "sites": [["Li", "3a", 0, 0, 0], ["Li", "6c", 0, 0, 0.3895], ["U", "9d", 0.5, 0, 0.5], ["S", "6c", 0, 0, 0.247], ["S", "18h", 0.1553, 0.8447, 0.0884]], "relaxed_in": "r²SCAN", "starting_structure": "a calculated one from the Alexandria database"}, "values": {"magnetic_order": "ferromagnetic", "kind_of_order_is_decided_in_this_method": false, "net_moment_μB_per_formula_unit": 5.0, "magnetisation_T": 0.17, "site_moments_μB": {"U": 1.69, "S1": -0.07, "S2": -0.08}, "spin_polarisation_at_fermi_level_percent": 100, "whole_band_gap_of_the_insulating_spin_eV": 2.63, "with_spin_orbit": {"sizes_of_spin_moments_μB": {"U": 1.55}, "net_spin_moment_μB_per_formula_unit": 4.67}, "without_it_on_the_same_k_points": {"sizes_of_spin_moments_μB": {"U": 1.69}, "net_spin_moment_μB_per_formula_unit": 5.0}, "list_of_orders": [{"order": "parallel spins", "energy_meV_per_magnetic_atom": 0}, {"order": "spins opposed in none of the U–U pairs at 4.02 Å and all at 6.46 Å", "energy_meV_per_magnetic_atom": 0.1}, {"order": "spins opposed in 1/3 of the U–U pairs at 4.02 Å and 1/6 at 6.46 Å", "energy_meV_per_magnetic_atom": 6.9}, {"order": "spins opposed in 1/3 of the U–U pairs at 4.02 Å and 1/3 at 6.46 Å", "energy_meV_per_magnetic_atom": 7.1}]}, "ground_state": {"method": "r²SCAN", "program": "dft", "energy_above_hull_meV_per_atom": 24}, "notes_on_the_results": {"notes": ["By their coarse meshes of k-points, the list's energies can be several meV off.", "The magnetic order is undecided, since the lowest states are too close to rank with confidence. One of them has opposed spins and no net moment, and the values are for another.", "This is the lowest state found from nine collinear starts. The list's distances and energies, per U, are from rougher runs with fewer k-points, on the structure relaxed from parallel spins. With the two compared states relaxed and with the full k-points, the best other state (spins opposed in 1/3 of the pairs at 4.02 Å and 1/6 at 6.46 Å) lies within 0.1 meV per U of it. The list leaves out further states, from +21 up.", "It is a half-metal, with its gap in the minority spin. r²SCAN puts the filled 5f levels of uranium too high and the empty ones too low, which can close a gap, and then makes its magnetic order and spin polarisation unreliable."]}}